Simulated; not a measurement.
{"formula": "CsIOF4", "space_group": "Pnma", "property": "band gap under pressure", "method": {"name": "r²SCAN, from cells of slightly less and more volume with the shape and atoms relaxed, at 0 K", "program": "dft", "known_error": "In our tests of r²SCAN on nine mostly stiff crystals without moments, the gap's dE/d ln V was on average 1.0 eV from the measured one and its dE/dP 7 meV per GPa, though a soft crystal's error per GPa can be many times that."}, "notes": ["The slopes leave out spin–orbit coupling, which can change them.", "The remaining notes are on the crystal's structure and ground state.", "The gap of a halide in r²SCAN is typically 25 to 35% too narrow, by our tests.", "With spin–orbit coupling a gap in r²SCAN is usually too narrow, so it needn't be nearer the real one than the gap without."], "caution": "Some of these results are doubtful; see the notes after them.", "structure": {"cell": {"a": 6.166, "b": 6.057, "c": 15.399}, "sites": [["Cs", "4c", 0.2147, 0.25, 0.102], ["I", "4c", 0.2278, 0.25, 0.8378], ["O", "4c", 0.4877, 0.25, 0.6012], ["F", "8d", 0.098, 0.0162, 0.7613], ["F", "8d", 0.1529, 0.5207, 0.4159]], "relaxed_in": "r²SCAN", "starting_structure": "a measured one from the Crystallography Open Database"}, "values": {"gap_slope_with_pressure_meV_per_GPa": 10.5, "gap_slope_with_log_volume_eV": -0.14, "least_direct_gap_slope_with_log_volume_eV": -0.14, "hydrostatic_bulk_modulus_GPa": 13.1}, "ground_state": {"method": "r²SCAN", "program": "dft", "energy_above_hull_meV_per_atom": 0, "band_gap_eV": 5.65, "band_gap_with_spin_orbit_eV": 5.49, "magnetic_order": "none"}, "notes_on_the_results": {"notes": ["With 2% less and more volume (steps of 0.02 in ln V), and the shape and atoms relaxed, the pressure changes by +0.28 and −0.25 GPa, which is a bulk modulus of 13.1 GPa. Each 1% of volume changes a by 0.51%, b by 0.29% and c by 0.20%.", "The r²SCAN gap changes by +4 meV when squeezed and by −2 meV when stretched, so dE/d ln V is −0.14 eV and dE/dP is 10.5 meV per GPa.", "The gap stays direct, so the least direct gap has nearly the same slope.", "A slope of under 1 eV in the volume is within the method's error, so even its sign is unsure."]}, "run_times": {"this_property": ["r²SCAN relaxation in a fixed cell, 6 runs (28 atoms, 72 k-points): from 27 s (3 steps) to 56 s (7 steps) on 16 vCPUs (AMD EPYC), summing to 3.9 min.", "r²SCAN single point with band energies, 3 runs (28 atoms, 18 k-points, bands at 27 k-points): 12 to 14 s each on 16 vCPUs (AMD EPYC), summing to 39 s.", "Together these used 72 vCPU-minutes."]}}